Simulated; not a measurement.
{"formula": "In2S3", "space_group": "R-3c", "property": "dielectric response", "method": {"name": "r²SCAN perturbation theory, at 0 K", "program": "dft", "known_error": "In our tests against measurements, in r²SCAN, electronic permittivities of main-group and closed-shell compounds were typically 4% too high (65 crystals), and static ones under 20 were 4% off (85, mostly measured at room temperature)."}, "notes": ["In our tests on crystals that have gaps under 1.5 eV and no Pb or Bi, the electronic permittivity was up to 40% off.", "The indices and the reflectance, at normal incidence, hold well below the gap and above the vibrations, and the polarisability is by Clausius and Mossotti's relation. A single permittivity is a mean over directions, and the single index and the reflectance follow from the mean electronic permittivity. The principal indices are listed lowest first, and the birefringence is their spread.", "Tensors have x along a and y in the plane of a and b, and a Born tensor is that of the atom at its site's listed position, with a row for each direction of the field.", "The listed frequencies are harmonic, at Γ and transverse, with each degenerate set given once. Stability away from Γ wasn't calculated.", "The remaining notes are on the crystal's structure and ground state.", "The measured crystal that matches it was made under high pressure, and may be only metastable at normal pressure.", "A real form can lie above another if it is made at high pressure or temperature. DFT can also misrank two forms, as r²SCAN puts rutile above anatase, and hcp Co above bcc."], "structure": {"cell": {"a": 6.601, "c": 17.728}, "sites": [["In", "12c", 0, 0, 0.1455], ["S", "18e", 0.2995, 0, 0.25]], "relaxed_in": "r²SCAN", "starting_structure": "a measured one from the Crystallography Open Database"}, "values": {"static_permittivity": 18.8, "electronic_permittivity": 7.9, "ionic_permittivity": 10.9, "refractive_index": 2.81, "principal_refractive_indices": [2.798, 2.818, 2.818], "birefringence": 0.02, "reflectance_below_the_gap": 0.226, "electronic_polarisability_Å3_per_formula_unit": 18.6, "static_permittivity_tensor": [[17.0, 0, 0], [0, 17.0, 0], [0, 0, 22.2]], "electronic_permittivity_tensor": [[7.94, 0, 0], [0, 7.94, 0], [0, 0, 7.83]], "born_charges_e": [{"site": "In", "mean": 3.86, "tensor": [[3.88, 0.14, 0], [-0.14, 3.88, 0], [0, 0, 3.83]]}, {"site": "S", "mean": -2.58, "tensor": [[-2.67, 0, 0], [0, -2.5, 0.62], [0, 0.84, -2.56]]}], "infrared_active_frequencies_cm-1": [103, 146, 177, 242, 259, 277], "permittivity_that_each_adds": [0.45, 4.05, 2.42, 3.16, 0.75, 0.02], "other_optical_frequencies_cm-1": [65, 83, 87, 147, 164, 170, 222, 232, 292, 300, 334, 341], "highest_polar_longitudinal_frequency_cm-1": 321}, "measured": ["Measured on In2S3 (I41/amd): electronic permittivity 6.5.", "Measured on In2S3 (β, I41/amd): electronic permittivity 6.5 (300 K, n-type).", "Measured on In2S3 (beta, I41/amd): highest zone-centre phonon 368 cm⁻¹ (300 K, Raman).", "Measured on In2S3 (tetragonal defect spinel, I41/amd): highest zone-centre phonon 367 cm⁻¹ (Raman scattering).", "Measured on In2S3 (γ, P-3m1): refractive index 3.06 (300 K, As-doped).", "Measured on In2S3 (γ, P-3m1): refractive index 2.84 (300 K, Sb-doped).", "Measured on In2S3 (β, I41/amd): static permittivity 13.5 (300 K, n-type)."], "ground_state": {"method": "r²SCAN", "program": "dft", "energy_above_hull_meV_per_atom": 21, "magnetic_order": "none"}, "notes_on_the_results": {"notes": ["Of the 10.9 that the ions add to the mean permittivity, 4.05 comes from the vibration at 146 cm⁻¹ (kinetic energy 75% S and 25% In), 3.16 from that at 242 cm⁻¹ (84% S and 16% In) and 2.42 from that at 177 cm⁻¹ (85% S and 15% In). The lowest vibration that adds 0.1 or more is at 103 cm⁻¹ (93% In), and adds 0.45. The polar vibrations' mean frequency, weighted by what each adds and taken over inverse squares, is 170 cm⁻¹.", "The lowest optical vibration's kinetic energy is 92% In, and the highest one's 95% S.", "The structure's symmetry forbids piezoelectricity.", "The remaining notes are on the crystal's structure and ground state.", "The crystal lies 21 meV per atom above another structure of this formula, a measured one (COD 4000813) in space group I4_1/amd.", "At its size, the gap in r²SCAN is typically 20 to 40% too narrow, by our tests, and can be under half the real one."]}, "run_times": {"this_property": ["r²SCAN DFPT Γ-point phonons, permittivity and Born charges with their ground state (10 atoms, 100 k-points, 1,344-point k-mesh for the field's response in a reduced basis): 5.7 min on 16 vCPUs (AMD EPYC)."]}}